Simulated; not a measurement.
{"material": "GaN with Mg on 16.7% of the cation sites and Nb on 8.33% of the cation sites, stress-free", "series": ["GaN with 2n Mg on cation sites and n Nb on cation sites, in a cell of 48 formula units, stress-free: the number n changes", "GaN with 8 X on cation sites and 4 Nb on cation sites, in a cell of 48 formula units, stress-free: the element X changes", "GaN with 8 Mg on cation sites and 4 X on cation sites, in a cell of 48 formula units, stress-free: the element X changes"], "method": "Plane-wave PAW DFT in our DFT code, with static nuclei, in a neutral periodic cell of 48 formula units, Ga36Mg8Nb4N48. Structures were searched with the learned potential PET-MAD, which also proposed the steps, and relaxed on r²SCAN+rVV10's forces at the k-point (¼, ¼, ¼). Values in r²SCAN, PBEsol and LDA are each relaxed again in that functional, on its own lattice, and HSE06's are single points on the r²SCAN+rVV10 structures. Energies, gaps and charges are taken on four k-points that include Γ, after a search for lower electronic states, which also tries spin in the main method, and in the others if the gap is narrow. A gap is between the last filled and the first empty level there, a defect's included. The smooth cutoff is centred at 570 eV, or 510 eV in HSE06. The cell's size and c/a are free, and it keeps its hexagonal or cubic shape. The cations are in one fixed quasi-random arrangement. Coordinations are Hoppe's effective ones, with their weighted bond lengths. The layered structure is the wurtzite's own cell, relaxed with each column's mean buckling held at zero, so it needn't be a minimum. Rock salt and zinc blende have a quasi-random arrangement of their own. Two cells' levels are lined up by the mean electrostatic potential at their N atoms. There is no vibrational, surface or interface energy.", "known_errors": ["The checks against measurements give mean differences, for r²SCAN+rVV10 unless another method is named. Our marks were set beforehand. A value's is in brackets, and changes between compositions or stresses have to be within 50% of their size, with 80% going the right way.", "The lattice constant a, against AlScN and GaScN films: 0.8% off on 13 values (mark 1%); the changes are 31% off; 9 of 9 go the right way. This met our marks.", "The ratio c/a, against AlScN, AlBN, GaScN and ZnMgO films: 0.9% off on 20 values (mark 1.5%); the changes are 33% off; 12 of 12 go the right way. This met our marks.", "The HSE06 gap, against AlScN, AlBN, AlYN and ZnMgO films: 12% off on 13 values (mark 10%); the changes are 39% off; 7 of 8 go the right way. This missed our marks.", "The dopant's share past which rock salt is lower than wurtzite, against where it first appears in films: 33% off on 4 values (mark 25%). This missed our marks. It's 49% against 35 to 40% in AlScN, 37% against 58% in ZnMgO, and 19% against 30% in AlCrN.", "Other dopants weren't checked, nor the effects of vacancies or strain.", "VASP's r²SCAN+rVV10 differs by 1% on 7 energies (of 339 meV per formula unit on average).", "In undoped crystals, on 33 energies (of 350 meV per formula unit on average), the differences from the RPA are 3% for r²SCAN+rVV10, 5% for r²SCAN, 9% for PBEsol, 6% for LDA and 4% for HSE06.", "A doped cell's stress-free phases are searched twice, the second time harder. So a lower form may remain.", "Another quasi-random arrangement of the dopants changed 36 energies between phases by 5% on average, and 27 meV per formula unit at most."], "energy_over_the_wurtzite_phase_meV_per_formula_unit": {"layered hexagonal (held flat)": {"r²SCAN+rVV10": 315.7, "r²SCAN": 326.1, "PBEsol": 296.6, "LDA": 302.4, "HSE06": 324.1, "methods_agree_on_the_sign": "yes"}, "rock salt": {"r²SCAN+rVV10": 548.8, "r²SCAN": 602.3, "PBEsol": 516.1, "LDA": 517.8, "HSE06": 607.5, "methods_agree_on_the_sign": "yes"}, "zinc blende": {"r²SCAN+rVV10": 79.8, "r²SCAN": 79.8, "PBEsol": 73.8, "LDA": 75.2, "HSE06": 86.0, "methods_agree_on_the_sign": "yes"}}, "lowest_of_these": {"r²SCAN+rVV10": "wurtzite", "r²SCAN": "wurtzite", "PBEsol": "wurtzite", "LDA": "wurtzite", "HSE06": "wurtzite"}, "changes": {"from": "GaN, stress-free", "the layered hexagonal (held flat) phase's energy over the wurtzite phase's, in meV per formula unit": {"r²SCAN+rVV10": -174.5, "r²SCAN": -169.3, "PBEsol": -171.5, "LDA": -184.6, "HSE06": -165.6, "methods_agree_on_the_sign": "yes"}, "the rock salt phase's energy over the wurtzite phase's, in meV per formula unit": {"r²SCAN+rVV10": -342.5, "r²SCAN": -344.8, "PBEsol": -344.4, "LDA": -362.8, "HSE06": -347.6, "methods_agree_on_the_sign": "yes"}, "the zinc blende phase's energy over the wurtzite phase's, in meV per formula unit": {"r²SCAN+rVV10": 66.1, "r²SCAN": 65.8, "PBEsol": 62.2, "LDA": 64.4, "HSE06": 67.1, "methods_agree_on_the_sign": "yes"}, "the wurtzite phase's gap, in eV": {"r²SCAN+rVV10": -0.47, "r²SCAN": -0.44, "PBEsol": -0.3, "LDA": -0.6, "HSE06": -0.54, "methods_agree_on_the_sign": "yes"}, "the wurtzite phase's last filled and first empty levels, in eV": {"HSE06": [0.09, -0.45]}}, "phases": {"wurtzite": {"search": "PET-MAD relaxed 51 starts, of which 51 kept this phase, and r²SCAN+rVV10 refined 2.", "r²SCAN+rVV10": {"a_A": 3.232, "c_A": 5.202, "c_over_a": 1.61, "mean_u": 0.3791, "least_and_most_buckling_of_a_column_A": [0.51, 0.71], "volume_per_cation_site_A3": 23.54, "by_element": {"Ga": {"coordination": 3.9, "bond_A": 1.948, "bader_charge_e": 1.65}, "Mg": {"coordination": 3.9, "bond_A": 2.049, "bader_charge_e": 1.7}, "Nb": {"coordination": 3.9, "bond_A": 1.948, "bader_charge_e": 2.36}, "N": {"coordination": 3.9, "bond_A": 1.964, "bader_charge_e": -1.72}}}, "r²SCAN": {"a_A": 3.239, "c_A": 5.214}, "PBEsol": {"a_A": 3.237, "c_A": 5.213}, "LDA": {"a_A": 3.207, "c_A": 5.165}, "gap_eV": {"r²SCAN+rVV10": 1.9, "r²SCAN": 1.92, "PBEsol": 1.59, "LDA": 1.53, "HSE06": 2.72}}, "layered hexagonal (held flat)": {"r²SCAN+rVV10": {"a_A": 3.381, "c_A": 4.56, "c_over_a": 1.349, "mean_u": 0.5, "least_and_most_buckling_of_a_column_A": [0.0, 0.0], "volume_per_cation_site_A3": 22.57, "by_element": {"Ga": {"coordination": 3.9, "bond_A": 1.974, "bader_charge_e": 1.7}, "Mg": {"coordination": 4.5, "bond_A": 2.092, "bader_charge_e": 1.71}, "Nb": {"coordination": 4.1, "bond_A": 1.992, "bader_charge_e": 2.39}, "N": {"coordination": 4.0, "bond_A": 1.993, "bader_charge_e": -1.76}}}, "r²SCAN": {"a_A": 3.383, "c_A": 4.589}, "PBEsol": {"a_A": 3.388, "c_A": 4.568}, "LDA": {"a_A": 3.358, "c_A": 4.523}, "gap_eV": {"r²SCAN+rVV10": 1.14, "r²SCAN": 1.15, "PBEsol": 0.91, "LDA": 0.87, "HSE06": 1.85}, "last_filled_and_first_empty_levels'_shifts_from_the_wurtzite_phase_eV": {"HSE06": [0.42, -0.45]}}, "rock salt": {"search": "PET-MAD relaxed 51 starts, of which 51 kept this phase, and r²SCAN+rVV10 refined 2.", "r²SCAN+rVV10": {"a_A": 4.259, "volume_per_cation_site_A3": 19.31, "by_element": {"Ga": {"coordination": 5.8, "bond_A": 2.107, "bader_charge_e": 1.73}, "Nb": {"coordination": 5.5, "bond_A": 2.078, "bader_charge_e": 2.47}, "Mg": {"coordination": 5.9, "bond_A": 2.191, "bader_charge_e": 1.72}, "N": {"coordination": 5.8, "bond_A": 2.118, "bader_charge_e": -1.79}}}, "r²SCAN": {"a_A": 4.269}, "PBEsol": {"a_A": 4.268}, "LDA": {"a_A": 4.229}, "gap_eV": {"r²SCAN+rVV10": 1.85, "r²SCAN": 1.89, "PBEsol": 1.57, "LDA": 1.54, "HSE06": 2.54}, "last_filled_and_first_empty_levels'_shifts_from_the_wurtzite_phase_eV": {"HSE06": [-0.03, -0.21]}}, "zinc blende": {"search": "PET-MAD relaxed 51 starts, of which 51 kept this phase, and r²SCAN+rVV10 refined 2.", "r²SCAN+rVV10": {"a_A": 4.555, "volume_per_cation_site_A3": 23.63, "by_element": {"Ga": {"coordination": 3.9, "bond_A": 1.948, "bader_charge_e": 1.63}, "Nb": {"coordination": 3.9, "bond_A": 1.947, "bader_charge_e": 2.34}, "Mg": {"coordination": 3.9, "bond_A": 2.046, "bader_charge_e": 1.69}, "N": {"coordination": 3.9, "bond_A": 1.963, "bader_charge_e": -1.7}}}, "r²SCAN": {"a_A": 4.565}, "PBEsol": {"a_A": 4.563}, "LDA": {"a_A": 4.521}, "gap_eV": {"r²SCAN+rVV10": 1.02, "r²SCAN": 1.05, "PBEsol": 0.78, "LDA": 0.7, "HSE06": 1.75}, "last_filled_and_first_empty_levels'_shifts_from_the_wurtzite_phase_eV": {"HSE06": [0.44, -0.53]}}}, "r²SCAN+rVV10_structure_of_the_wurtzite_phase": {"cell_A": [[9.697, 0.0, 0.0], [0.0, 11.197, 0.0], [0.0, 0.0, 10.405]], "fractional_positions": {"Ga": "0.0001 0.9999 0.9974; 0.1616 0.2500 0.9999; 0.9969 0.1653 0.2477; 0.1570 0.4114 0.2520; 0.9991 0.0012 0.5001; 0.1617 0.2519 0.4933; 0.9931 0.1666 0.7522; 0.1583 0.4181 0.7547; 0.9974 0.5001 0.0009; 0.0020 0.6608 0.2536; 0.1655 0.9243 0.2548; 0.9962 0.4953 0.5012; 0.1580 0.7549 0.4986; 0.9934 0.6629 0.7522; 0.1603 0.9218 0.7583; 0.3335 0.1689 0.2558; 0.5020 0.4076 0.2568; 0.5030 0.2487 0.4945; 0.3352 0.4927 0.9989; 0.5060 0.7541 0.9883; 0.5017 0.9306 0.2558; 0.5053 0.7552 0.4989; 0.5062 0.9197 0.7543; 0.8294 0.2462 0.9997; 0.6686 0.1647 0.2503; 0.6698 0.9998 0.5004; 0.8335 0.2503 0.4988; 0.6732 0.1648 0.7535; 0.8330 0.4155 0.7520; 0.6656 0.4981 0.9934; 0.8398 0.7521 0.9915; 0.8346 0.9241 0.2521; 0.6720 0.4920 0.5054; 0.8390 0.7536 0.5018; 0.6761 0.6640 0.7514; 0.8353 0.9181 0.7531", "Mg": "0.1590 0.7538 0.9968; 0.3325 0.9999 0.0000; 0.5045 0.2513 0.0004; 0.3327 0.9992 0.4938; 0.5049 0.4161 0.7527; 0.3311 0.4938 0.4974; 0.6690 0.0005 0.9981; 0.8366 0.4109 0.2483", "Nb": "0.3312 0.1669 0.7431; 0.3311 0.6674 0.2495; 0.3330 0.6672 0.7504; 0.6710 0.6680 0.2462", "N": "0.0007 0.9987 0.1881; 0.1660 0.2483 0.1877; 0.9982 0.1650 0.4373; 0.1561 0.4146 0.4363; 0.9989 0.0025 0.6875; 0.1603 0.2538 0.6870; 0.9990 0.1684 0.9383; 0.1650 0.4169 0.9415; 0.0063 0.5039 0.1860; 0.1680 0.7498 0.1989; 0.9985 0.6638 0.4410; 0.1564 0.9137 0.4395; 0.9988 0.4996 0.6901; 0.1633 0.7508 0.6899; 0.9937 0.6599 0.9356; 0.1595 0.9213 0.9377; 0.3328 0.0019 0.2007; 0.5003 0.2475 0.1983; 0.3308 0.1759 0.4438; 0.5093 0.4154 0.4416; 0.3334 0.9969 0.6958; 0.5017 0.2415 0.6859; 0.3251 0.1748 0.9243; 0.5001 0.4245 0.9468; 0.3318 0.4993 0.1956; 0.4995 0.7523 0.1866; 0.3335 0.6753 0.4358; 0.5098 0.9129 0.4401; 0.3223 0.5072 0.6965; 0.5048 0.7469 0.6866; 0.3380 0.6622 0.9372; 0.5000 0.9103 0.9344; 0.6681 0.9981 0.1962; 0.8328 0.2407 0.1859; 0.6691 0.1644 0.4410; 0.8335 0.4152 0.4442; 0.6697 0.9983 0.6880; 0.8341 0.2510 0.6873; 0.6727 0.1692 0.9327; 0.8332 0.4157 0.9417; 0.6593 0.5079 0.1895; 0.8388 0.7499 0.1889; 0.6697 0.6650 0.4346; 0.8350 0.9155 0.4397; 0.6754 0.5047 0.6896; 0.8347 0.7519 0.6875; 0.6707 0.6671 0.9417; 0.8410 0.9126 0.9369"}}, "run_times": ["one phase's search with PET-MAD, and its r²SCAN+rVV10 relaxations in our DFT code, 6 runs (96 atoms): 119 to 351 s each on 8 vCPUs (AMD EPYC, Intel Xeon).", "one route's r²SCAN+rVV10 relaxations and elastic bands in our DFT code, with starts and steps from PET-MAD (96 atoms): 894 s on 8 vCPUs (AMD EPYC).", "r²SCAN+rVV10 single points in our DFT code, with a search for lower electronic states and Bader charges (96 atoms): 1,273 s on 8 vCPUs (Intel Xeon).", "the phases, bands and saddle relaxed again in r²SCAN, in our DFT code, with steps from PET-MAD (96 atoms): 477 s on 8 vCPUs (AMD EPYC).", "r²SCAN single points in our DFT code, with a search for lower electronic states (96 atoms): 321 s on 8 vCPUs (AMD EPYC).", "the phases, bands and saddle relaxed again in PBEsol, in our DFT code, with steps from PET-MAD (96 atoms): 525 s on 8 vCPUs (Intel Xeon).", "PBEsol single points in our DFT code, with a search for lower electronic states (96 atoms): 243 s on 8 vCPUs (Intel Xeon).", "the phases, bands and saddle relaxed again in LDA, in our DFT code, with steps from PET-MAD (96 atoms): 565 s on 8 vCPUs (Intel Xeon).", "LDA single points in our DFT code, with a search for lower electronic states (96 atoms): 121 s on 8 vCPUs (Intel Xeon).", "HSE06 single points in our DFT code, with a search for lower electronic states (96 atoms): 3,994 s on 16 vCPUs (AMD EPYC)."]}